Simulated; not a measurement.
{"formula": "Nb3VSe6", "space_group": "P6_322", "property": "orbital make-up of the electronic states", "method": {"name": "r²SCAN, with Löwdin's projections of the states", "program": "our DFT code", "known_error": "In our tests on 61 crystals, our DFT code and VASP agreed within 0.05 eV on a centre and 1 point on a share nine times in ten, but another choice of orbitals often changes a share by 10 to 60% of itself, and typically moves a centre by 0.1 eV, or by 0.3 for an early metal's d and 0.7 for a metal's p."}, "notes": ["Our DFT code projects the states on free atoms' orbitals, made orthogonal by Löwdin's method, and our own script averages over energy, so counts and shares are approximate.", "A shell's centre is the mean energy of the middle 80% of its filled states, over all its element's atoms, and its marks are the means around their 10% and 90% points. Its count includes its share of the bonds, so a formally empty shell has one too.", "Energies are from the Fermi level, and states are counted down to −17 eV. A shell may have gaps between its marks, so its centre is a mean and needn't be a level. Weight in a distant band can pull a mark far out, and the centre too.", "Densities of states are of both spins, and are converged to about 5%, except beside narrow peaks and in dips. Those at the Fermi level are averaged over about 0.1 eV, so beside a steep edge they take in its tail.", "The rest of the states lies in shells that aren't named, such as most elements' outer s, or in no orbital, as between the atoms. Most metals' empty p shells aren't projected on, so their neighbours' counts and shares take in part of that weight.", "These states are calculated without spin–orbit coupling, which would split Se 4p.", "The remaining notes are on the crystal's structure and ground state.", "Without a U, r²SCAN can turn an insulating sulfide or selenide with moments into a metal, as r²SCAN did GaV₄S₈ in our tests, though most such metals had no gap in HSE06 either.", "r²SCAN can give a metal moments that are too large, or that the real one lacks, and can choose the wrong order."], "caution": "The crystal's structure or ground state is in some doubt; see the notes after the results.", "structure": {"cell": {"a": 6.056, "c": 12.797}, "sites": [["Nb", "2a", 0, 0, 0], ["Nb", "4f", "1/3", "2/3", 0.5001], ["V", "2c", "1/3", "2/3", 0.25], ["Se", "12i", 0.002, 0.3327, 0.8706]], "relaxed_in": "r²SCAN", "starting_structure": "a calculated one from the Materials Project"}, "values": {"filled_shells": {"Nb 4d": {"electrons_per_atom": 4.2, "centre_eV": -3.05, "lower_mark_eV": null, "upper_mark_eV": -0.8}, "V 3d": {"electrons_per_atom": 3.8, "centre_eV": -2.28, "lower_mark_eV": -5.4, "upper_mark_eV": -0.9}, "Se 4p": {"electrons_per_atom": 4.4, "centre_eV": -4.06, "lower_mark_eV": -6.0, "upper_mark_eV": -2.2}}, "states_at_the_fermi_level_per_eV_per_atom": 0.073, "mean_states_per_eV_per_atom_in_ranges_from_the_fermi_level": {"−1.5 to 0 eV": 0.51, "−0.3 to 0 eV": 0.076, "0 to 0.3 eV": 0.24, "0 to 1.5 eV": 0.42}, "shares_at_the_fermi_level_percent": {"V 3d": 40, "Nb 4d": 34, "Se 4p": 20, "the rest": 6}, "states_at_the_fermi_level_per_eV_per_atom_of_its_element": {"Nb 4d": 0.084, "V 3d": 0.29, "Se 4p": 0.025}}, "ground_state": {"method": "r²SCAN", "program": "our DFT code", "energy_above_hull_meV_per_atom": 0, "magnetic_order": "ferromagnetic", "kind_of_order_is_decided_in_this_method": false}, "notes_on_the_results": {"notes": ["Part of Nb 4d lies far down, among the s bands, which pull its lower mark down to −8.4 eV, so that isn't given as a value.", "Within 1.5 eV of the Fermi level the density of states, per eV and atom and averaged over about 0.1 eV, is highest (1.04) at −1.25 eV. It stays above half of that from −1.43 to −0.73 eV. Within 1.5 eV of the Fermi level it is lowest (0.054) at −0.10 eV.", "The remaining notes are on the crystal's structure and ground state.", "The magnetic order is undecided, since the lowest states are too close to rank with confidence."]}, "run_times": {"this_property": ["Our DFT code, r²SCAN single point with density of states (20 atoms, 147 k-points, 1,014-point k-mesh for the density of states, spin-polarised): 2.8 min on 16 vCPUs (AMD EPYC)."]}}